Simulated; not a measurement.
{"formula": "CaNb2O4", "space_group": "Pbcm", "property": "Seebeck coefficient against doping and temperature", "of": {"carriers": "electrons"}, "method": {"name": "Boltzmann equation at a constant relaxation time, on r²SCAN's bands with spin–orbit coupling", "program": "The DFT code and BoltzTraP2 26.3.1", "known_error": "In our only tests with gaps over 1 eV in r²SCAN, on three oxides and TiCoSb, whose gaps reach 2.2 eV, it fell short of all 14 measured coefficients, typically by a third. Our checks add no k-points between the lines that a note describes, so a value can occasionally be off by several times what they show, above all where many bands cross near an edge, as in a supercell."}, "notes": ["Each mass is that of one parabolic band with as many electrons and the same conductivity or Seebeck coefficient.", "The values without an axis are for grains of all orientations side by side.", "While one sign of carrier conducts, the coefficient depends on how the relaxation time changes with energy, and not on its length. The second set of values has scattering in proportion to the density of states, which in doped crystals missed measurements by more, nearly always falling short, and sometimes had the wrong sign.", "Doping only moves the Fermi level in the static crystal's bands, which is crude at 10²¹ per cm³. Phonon drag and polarons are left out, and whether the crystal can be so doped or so heated isn't calculated.", "The remaining notes are on the crystal's structure and ground state.", "The gap in r²SCAN is typically 20 to 30% too narrow, by our tests."], "caution": "Some of these results are doubtful; see the notes after them.", "structure": {"cell": {"a": 5.058, "b": 11.898, "c": 5.844}, "sites": [["Ca", "4d", 0.1915, 0.0037, 0.25], ["Nb", "4c", 0.3439, 0.25, 0], ["Nb", "4d", 0.1597, 0.7464, 0.25], ["O", "4d", 0.4861, 0.8565, 0.25], ["O", "4d", 0.4941, 0.6402, 0.25], ["O", "8e", 0.0074, 0.1379, 0.5043]], "relaxed_in": "r²SCAN", "starting_structure": "a measured one from the Crystallography Open Database"}, "values": {"net_doping_per_cm3": [1e+18, 1e+19, 1e+20, 1e+21], "seebeck_coefficient_microvolt_per_K": {"300 K": [-615, -418, -232, -77], "600 K": [-708, -510, -314, -130], "900 K": [-755, -558, -360, -170]}, "seebeck_coefficient_with_scattering_by_density_of_states_microvolt_per_K": {"300 K": [-528, -331, -154, -56], "600 K": [-646, -448, -256, -95], "900 K": [-698, -505, -309, -127]}, "seebeck_coefficient_by_axis_microvolt_per_K": {"a": {"300 K": [-615, -419, -237, -84], "600 K": [-718, -520, -325, -141], "900 K": [-771, -574, -377, -189]}, "b": {"300 K": [-624, -427, -241, null], "600 K": [-711, -513, -316, -125], "900 K": [-747, -549, -351, -155]}, "c": {"300 K": [-603, -406, -219, -65], "600 K": [-697, -498, -303, -127], "900 K": [-753, -556, -359, -177]}}, "conductivity_over_relaxation_time_1e18_per_ohm_m_s": {"300 K": [0.023, 0.22, 2.2, 18], "600 K": [0.019, 0.19, 1.9, 17], "900 K": [0.016, 0.16, 1.6, 15]}, "conductivity_over_relaxation_time_by_axis_1e18_per_ohm_m_s": {"a": {"300 K": [0.016, 0.16, 1.5, 14], "600 K": [0.014, 0.14, 1.4, 13], "900 K": [0.013, 0.13, 1.3, 12]}, "b": {"300 K": [0.029, 0.29, 2.8, 26], "600 K": [0.026, 0.26, 2.5, 23], "900 K": [0.022, 0.22, 2.2, 20]}, "c": {"300 K": [0.023, 0.23, 2.2, 16], "600 K": [0.018, 0.17, 1.7, 14], "900 K": [0.015, 0.15, 1.4, 13]}}, "undoped_seebeck_coefficient_microvolt_per_K": {"900 K": 276}, "undoped_seebeck_coefficient_with_scattering_by_density_of_states_microvolt_per_K": {"900 K": 780}, "undoped_seebeck_coefficient_by_axis_microvolt_per_K": {"a": {"900 K": 456}, "b": {"900 K": null}, "c": {"900 K": 386}}, "undoped_conductivity_over_relaxation_time_1e18_per_ohm_m_s": {"900 K": 0.00066}, "undoped_conductivity_over_relaxation_time_by_axis_1e18_per_ohm_m_s": {"a": {"900 K": 0.00068}, "b": {"900 K": 0.00059}, "c": {"900 K": 0.00069}}, "undoped_carriers_of_each_sign_per_cm3": {"900 K": 1.3e+16}, "fermi_level_above_the_conduction_band_bottom_eV": {"300 K": [-0.11, -0.05, 0.01, 0.12], "600 K": [-0.29, -0.18, -0.05, 0.1], "900 K": [-0.5, -0.32, -0.14, 0.07]}, "conductivity_mass_in_electron_masses": {"300 K": [1.2, 1.3, 1.3, 1.5], "600 K": [1.5, 1.5, 1.5, 1.7], "900 K": [1.7, 1.7, 1.7, 1.9]}, "seebeck_mass_in_electron_masses": {"300 K": [2.6, 2.6, 2.7, 2.7], "600 K": [2.6, 2.6, 2.6, 2.5], "900 K": [2.5, 2.5, 2.5, 2.5]}, "highest_power_factor_over_relaxation_time_1e10_W_per_m_K2_s": {"300 K": 15, "600 K": 30, "900 K": 43}, "doping_at_that_power_factor_per_cm3": {"300 K": 4e+20, "600 K": 6e+20, "900 K": 1e+21}, "seebeck_coefficient_at_that_power_factor_microvolt_per_K": {"300 K": -144, "600 K": -168, "900 K": -170}, "gap_of_these_bands_eV": 1.52}, "ground_state": {"method": "r²SCAN", "program": "dft", "energy_above_hull_meV_per_atom": 0, "magnetic_order": "none"}, "notes_on_the_results": {"notes": ["The bands have a gap of 1.52 eV, against a gap of 1.52 eV without spin–orbit coupling.", "Within 0.3 eV of their bottom, the conduction bands have minima at a point near k = (0, 0, 0.32) (2 valleys) and at the zone-boundary point k = (0, 0.5, 0) (one valley, 0.26 eV higher). Here k is in the reciprocal axes of the conventional cell. Valleys with a barrier of under 15 meV between them count as one. Where two bands cross, the interpolation can make the crossing look like a valley.", "The sums count the calculated bands' states within 1.2 eV of the band edges, with BoltzTraP2's limit on the Fermi function's argument (fd._FD_XMAX) set to 60. For the second set, our script finds the mean squared velocity at each energy in bins of 0.005 meV, on up to eight randomly shifted k-meshes.", "BoltzTraP2 interpolated the bands from 738 k-points that symmetry leaves distinct, and misses further points near the edges by about 2 meV. The crystal's lattice planes lie up to 11.9 Å apart, so each k-point near a band edge was put on a line of 16 across the zone, at right angles to those planes. As a check, the sums were repeated with lines of half as many, and with a Fourier series that is smoother from one line to the next, each time with other random shifts. That changes the given tables of Seebeck coefficients and conductivities by 4% or less, with a coefficient's size taken as at least 86 μV/K and at most 500. Any that it changes by over 5%, or doesn't give, is null, as is an axis's coefficient wherever its conductivity is. So is any mass or power factor that rests on one, or itself changes by over 10%, or whose best doping isn't settled.", "The undoped values hang on the gap, and the coefficient above all on the assumption that electrons and holes have the same relaxation time. At 900 K they hold only for a perfect crystal, since a real one's defects can outnumber so few carriers. At 300 and 600 K so few carriers cross the gap that they aren't given.", "The highest power factor is sought among the dopings of 10¹⁷ to 10²¹ per cm³ that give the coefficient the carriers' own sign, and leave the Fermi level within 0.5 eV of the gap. At 900 K it is still rising at one of those limits."]}, "run_times": {"this_property": ["r²SCAN+SOC single point with band energies, 7 runs (28 atoms, 24 k-points): from 44 s (bands at 26 k-points) to 4.2 min (bands at 142 k-points) on 16 vCPUs, summing to 16 min.", "BoltzTraP2, band interpolation and Boltzmann transport, 3 runs (28 atoms, 21 bands): from 25 s (403 irreducible k-points) to 32 s (738 irreducible k-points) on 4 vCPUs (AMD EPYC), summing to 86 s.", "BoltzTraP2, band interpolation and search for valleys (28 atoms, 21 bands, 178 irreducible k-points): 2 s on 4 vCPUs (AMD EPYC).", "Together these used 4.3 vCPU-hours."]}}